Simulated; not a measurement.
{"formula": "LaVO4", "space_group": "P2_1/c", "property": "relaxed structure and ground state", "method": {"name": "r²SCAN", "program": "ABINIT 10.8.3", "in_general": "The crystal is relaxed with density functional theory in ABINIT, a plane-wave PAW code, using r²SCAN, a meta-GGA functional, with spin. DFT starts from a learned potential's guess (PET-MAD or PET-OMat) where that lies near the starting structure, and from the starting structure too where the guess goes far. A few collinear magnetic orders are tried wherever a moment survives, and the relaxation keeps the starting symmetry unless such an order lowers it. All this is at 0 K, for perfectly ordered crystals, without zero-point energy, spin–orbit coupling, a Hubbard U or long-range dispersion forces. ABINIT's PAW files are the JTH set, which was made with PBE.", "caveats": ["With this program's PAW files, the formation energies of some oxides, nitrides and fluorides lay 0.04 to 0.07 eV per atom from another program's in tests."]}, "structure": {"cell": {"a": 6.74, "b": 7.306, "c": 8.416, "beta": 125.73}, "sites": [["La", "4e", 0.1757, 0.1563, 0.278], ["V", "4e", 0.3135, 0.6649, 0.1988], ["O", "4e", 0.1109, 0.6561, 0.6138], ["O", "4e", 0.1811, 0.0019, 0.7539], ["O", "4e", 0.3425, 0.6056, 0.0179], ["O", "4e", 0.3909, 0.2203, 0.1182]], "relaxed_in": "r²SCAN", "starting_structure": "a measured one from the Crystallography Open Database", "before_relaxation": {"space_group": "P2_1/c", "cell": {"a": 6.725, "b": 7.283, "c": 8.399, "beta": 125.8}, "sites": [["La", "4e", 0.1726, 0.1572, 0.2762], ["V", "4e", 0.3143, 0.6648, 0.1992], ["O", "4e", 0.1102, 0.6564, 0.6143], ["O", "4e", 0.1829, 0.0021, 0.7554], ["O", "4e", 0.3413, 0.605, 0.0171], ["O", "4e", 0.3902, 0.2205, 0.1179]]}}, "values": {"volume_Å3_per_atom": 14.02, "density_g_per_cm3": 5.01, "formation_energy_eV_per_atom": -3.237, "band_gap_eV": 3.88, "least_direct_gap_eV": 3.97, "magnetic_order": "none"}, "measured": ["Measured at an unlisted temperature: a = 6.725 Å, b = 7.283 Å, c = 8.399 Å and β = 125.80° (Journal of Applied Crystallography, 2010; COD 2300278). The relaxed volume is 0.8% larger. In the measured cell, the relaxed fractional coordinates put every atom within 0.02 Å of its measured place."], "notes_on_the_results": {"notes": ["Relaxed LaVO₄: space group P2_1/c, 24 atoms in the primitive cell, 14.02 Å³ per atom, 5.01 g/cm³", "Neighbours: La has 9 O at 2.50 to 2.91 Å [1 more O at 3.36 Å]. V has 4 O at 1.70 to 1.73 Å [VO₄ tetrahedron, angles 101 to 116°]. O1 has 1 V at 1.72 Å and 3 La (1 at 2.57, 1 at 2.68 and 1 at 2.91 Å). O2 has 1 V at 1.73 Å and 2 La at 2.51 and 2.54 Å. O3 has 1 V at 1.70 Å and 2 La at 2.52 and 2.67 Å. O4 has 1 V at 1.71 Å and 2 La at 2.50 and 2.53 Å. The shortest La–V distance is 3.33 Å.", "Formation energy: −3.237 eV per atom, from double hcp La (space group P6_3/mmc), bcc V (space group Im-3m) and O₂ molecules.", "Magnetism: no moments survive from a start with parallel spins.", "Band gap (r²SCAN): 3.88 eV, indirect, from the zone-boundary point k = (0.5, 0, 0) to a point near k = (0.48, 0.36, 0). The least direct gap is 3.97 eV, at a point near k = (0.33, 0.11, 0.2). Here k is in the reciprocal axes of the conventional cell."]}, "run_times": {"this_calculation": ["The learned potential PET-OMat, first guess at the structure, which DFT may not use (24 atoms): 13 s on 4 vCPUs (AMD EPYC).", "ABINIT, r²SCAN single point, 2 runs (24 atoms): 10 min (16 k-points, spin-polarised, light settings) and 16 min (60 k-points) on 16 vCPUs.", "The learned potential PET-OMat, finite-difference Hessian to precondition DFT's relaxation (24 atoms): 11 s on 4 vCPUs (Intel Xeon).", "ABINIT, r²SCAN relaxation (24 atoms, 16 k-points, 4 steps): 15 min on 16 vCPUs (Intel Xeon).", "ABINIT, r²SCAN single point with band energies (24 atoms, 36 k-points, bands at 135 k-points): 26 min on 16 vCPUs (Intel Xeon).", "Together these used 18 vCPU-hours."]}}